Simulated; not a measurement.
{"formula": "Y8Pd2Zn", "space_group": "C2/m", "property": "Bader charges", "method": {"name": "r²SCAN, with Bader's analysis of the density", "program": "our DFT code", "known_error": "In our tests on over 100 crystals, our DFT code's and VASP's mean charges of an element differed by 0.01 e in the median, and by about 0.3 e at most, in perchlorates, where our DFT code's match a calculation with all the electrons."}, "notes": ["Sites are numbered by element in the order of the structure's list, and are given only where an element's atoms differ by 0.05 e or more.", "A Bader charge is not an oxidation state: in a salt it's usually smaller, and in an alloy it also counts how the atoms share the space.", "Our own script averages the atoms' charges, and gives any maximum of the density on a bond between two like atoms of a non-metal or metalloid to those atoms.", "Electrons between the atoms, as in an electride, count as an atom's unless the density has a maximum there."], "caution": "The crystal's structure or ground state is in some doubt; see the notes after the results.", "structure": {"cell": {"a": 17.696, "b": 5.137, "c": 6.819, "beta": 106.4}, "sites": [["Y", "4i", 0.0924, 0, 0.4584], ["Y", "4i", 0.171, 0, 0.9802], ["Y", "4i", 0.3, 0, 0.6764], ["Y", "4i", 0.4649, 0, 0.2144], ["Pd", "4i", 0.3148, 0, 0.279], ["Zn", "2a", 0, 0, 0]], "relaxed_in": "r²SCAN", "starting_structure": "a calculated one from the Alexandria database"}, "values": {"mean_charges_e": {"Y": 1.06, "Pd": -2.94, "Zn": -2.63}, "charges_of_unlike_sites_e": {"Y1": 0.77, "Y2": 1.28, "Y3": 1.1, "Y4": 1.11}, "mean_basin_volumes_Å3": {"Y": 22.2, "Pd": 39.4, "Zn": 40.6}}, "ground_state": {"method": "r²SCAN", "program": "our DFT code", "energy_above_hull_meV_per_atom": 45, "magnetic_order": "ferromagnetic"}, "notes_on_the_results": {"notes": ["The remaining notes are on the crystal's structure and ground state.", "DFT often gives a metal weak moments that the real one lacks, so this one's may not be real."]}, "run_times": {"this_property": ["Our DFT code, r²SCAN single point with Bader charges (11 atoms, 320 k-points, spin-polarised): 74 s on 16 vCPUs (AMD EPYC)."]}}